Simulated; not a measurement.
{"formula": "CaCuSeF", "space_group": "P4/nmm", "property": "elastic stiffness", "method": {"name": "r²SCAN, from the stresses under strains of about 1% with the atoms relaxed, at 0 K", "program": "dft", "known_error": "In our tests of r²SCAN on semiconductors and insulators without moments, the bulk modulus was typically 6% from the measured one (167 crystals), and the shear modulus 4%, mostly too high (57)."}, "notes": ["The constants are the independent ones, in Voigt's notation, with x along a and y in the plane of a and b.", "The first three moduli are a polycrystal's, as Hill's means of Reuss's and Voigt's bounds, and they give the sound speeds and the Debye temperature. The hydrostatic bulk modulus is a single crystal's, in the limit of zero pressure. The minimum conductivity is Cahill's estimate of what vibrations alone would carry in the same solid fully disordered, at high temperature, and isn't the crystal's.", "An elastically stable crystal can still have unstable vibrations.", "The remaining notes are on the crystal's structure and ground state.", "r²SCAN puts Cu's and Ag's filled d levels too high, so such a compound's gap is typically 0.6 to 1.1 eV too narrow, and can close."], "structure": {"origin_choice": 2, "cell": {"a": 3.885, "c": 8.652}, "sites": [["Ca", "2c", 0.25, 0.25, 0.3488], ["Cu", "2a", 0.75, 0.25, 0], ["Se", "2c", 0.25, 0.25, 0.8177], ["F", "2b", 0.75, 0.25, 0.5]], "relaxed_in": "r²SCAN", "starting_structure": "a calculated one, made by putting other elements into a structure from the Materials Project or the Crystallography Open Database and relaxing it with the learned potential PET-OMat"}, "values": {"bulk_modulus_GPa": 74.0, "shear_modulus_GPa": 34.3, "young_modulus_GPa": 89.1, "poisson_ratio": 0.3, "elastically_stable": true, "elastic_constants_GPa": {"C11": 145, "C12": 35.2, "C13": 52.9, "C33": 99.1, "C44": 34.4, "C66": 26.1}, "density_g_per_cm3": 5.13, "hydrostatic_bulk_modulus_GPa": 73.5, "bulk_modulus_bounds_GPa": [73.5, 74.5], "shear_modulus_bounds_GPa": [33.1, 35.5], "universal_anisotropy_index": 0.38, "bulk_over_shear_modulus": 2.16, "young_moduli_along_x_y_z_GPa": [116, 116, 68.0], "linear_compressibilities_along_x_y_z_per_TPa": [3.78, 3.78, 6.05], "longitudinal_sound_speed_km_per_s": 4.83, "transverse_sound_speed_km_per_s": 2.59, "mean_sound_speed_km_per_s": 2.89, "debye_temperature_K": 339, "minimum_lattice_thermal_conductivity_W_per_m_K": 0.86}, "ground_state": {"method": "r²SCAN", "program": "dft", "energy_above_hull_meV_per_atom": 11, "magnetic_order": "none"}, "run_times": {"this_property": ["r²SCAN relaxation in a fixed cell for the elastic constants, 2 runs (8 atoms, 144 k-points, 4 steps): 12 to 14 s each on 16 vCPUs (AMD EPYC).", "r²SCAN relaxation in a fixed cell for the elastic constants, 3 runs (8 atoms, 144 k-points): from 13 s (2 steps) to 18 s (3 steps) on 4 vCPUs (AMD EPYC), summing to 48 s.", "Together these used 10 vCPU-minutes."]}}